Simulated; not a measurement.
{"formula": "ZrAuAl", "space_group": "P-6m2", "property": "electric field gradients and quadrupole couplings", "method": {"name": "r²SCAN", "program": "dft", "known_error": "These runs use's own PAW data, which differ from the ground state's."}, "notes": ["The gradients are for atoms at rest. Vzz is the tensor's principal value of largest size. A coupling is the size of eQVzz/h, for the isotope's tabulated quadrupole moment Q (Stone, IAEA, INDC(NDS)-0833, 2021).", "Spin–orbit coupling is left out, which can move the gradients at and beside Au. In our tests it moved some heavy elements' by next to nothing, and Bi's in Bi₂Se₃ by over half."], "caution": "Some of these results are doubtful; see the notes after them.", "values": {"sites": {"Zr": {"Vzz_1e21_V_per_m2": -9.95, "asymmetry": 0.0, "isotope": "91Zr", "quadrupole_coupling_size_MHz": 42.3, "highest_NQR_line_MHz": 12.7}, "Au": {"Vzz_1e21_V_per_m2": 32.2, "asymmetry": 0.0, "Vzz_axis": "along c", "isotope": "197Au", "quadrupole_coupling_size_MHz": 426, "highest_NQR_line_MHz": 213}, "Al": {"Vzz_1e21_V_per_m2": 2.36, "asymmetry": 0.0, "isotope": "27Al", "quadrupole_coupling_size_MHz": 8.38, "highest_NQR_line_MHz": 2.51}}}, "structure": {"cell": {"a": 4.425, "c": 3.266}, "sites": [["Zr", "1a", 0, 0, 0], ["Au", "1d", "1/3", "2/3", 0.5], ["Al", "1f", "2/3", "1/3", 0.5]], "relaxed_in": "r²SCAN", "starting_structure": "a calculated one from the Open Quantum Materials Database"}, "ground_state": {"method": "r²SCAN", "program": "dft", "energy_above_hull_meV_per_atom": 8, "magnetic_order": "none"}, "notes_on_the_results": {"notes": ["By Löwdin's projections in the DFT code, Au's d orbitals hold 9.52 electrons, and dxy + dx²−y² − (dxz + dyz)/2 − dz² is −0.10, with z along the axis of Vzz. These counts move charge from anions to cations, so they compare only between sites with like neighbours, and to about 0.03 electron. A positive imbalance makes Vzz more positive, but uneven p orbitals, which aren't counted, often outweigh it.", "The gradient at Au is less sure than the known error says. Those of linear gold(I) were 11 to 38% too small, and those of square-planar gold(III) up to 1.9 mm/s off, most of all where the measured one is near zero.", "At Zr and Al, a coarser mesh of k-points may change the gradient by up to a quarter, or by 0.04 × 10²¹ V/m² where it is small.", "The remaining notes are on the crystal's structure and ground state.", "The crystal lies 8 meV per atom above another structure of this formula, one from Alexandria in space group Pnma."]}, "run_times": {"this_property": ["r²SCAN single point with electric field gradients (3 atoms, 21,250 k-points): 62 s on 4 vCPUs (Intel Xeon).", "r²SCAN single point with electric field gradients on a coarser k-mesh as a check (3 atoms, 9,025 k-points): 12 s on 4 vCPUs (Intel Xeon).", "r²SCAN single point (3 atoms, 4,500 k-points): 22 s on 4 vCPUs (Intel Xeon).", "Together these used 6.4 vCPU-minutes."]}}